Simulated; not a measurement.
{"formula": "AgZnGaTe3", "space_group": "Cm", "property": "point defect", "of": {"defect": "Zn vacancy"}, "method": {"name": "r²SCAN+rVV10 supercell at one k-point, searched from several starting structures in PBEsol, corrected for its size, and set against HSE06's band edges", "program": "VASP 6.6.1, with our DFT code for the band edges and the permittivity, and pydefect 0.10.1 for the correction", "known_error": "This sort of defect wasn't checked systematically, but donors' levels deeper than 0.1 eV were 0.4 eV from measured ones on average, and anion vacancies' 0.6 eV; formation energies were 0.5 eV off for Schottky and Frenkel pairs, nearly all in halides, and a like calculation of neutral oxygen vacancies was 0.8 eV off."}, "notes": ["At a charge of 0 or above, the vacancy's holes can bond the anions around it in many ways. So further starting structures brought those anions together, or moved one towards the empty site. The most promising new structures, if any, were also relaxed in r²SCAN+rVV10, and count where it finds them clearly lower. A still lower one isn't ruled out.", "The remaining notes are on the crystal's structure and ground state.", "r²SCAN+rVV10 puts Cu's and Ag's filled d levels too high, so such a compound's gap is typically 0.6 to 1.1 eV too narrow, and can close.", "With spin–orbit coupling a gap in r²SCAN+rVV10 is usually too narrow, so it needn't be nearer the real one than the gap without."], "caution": "Some of these results are doubtful; see the notes after them.", "structure": {"cell": {"a": 14.475, "b": 4.325, "c": 6.264, "beta": 115.54}, "sites": [["Ag", "2a", 0, 0, 0], ["Zn", "2a", 0.3327, 0, 0.3272], ["Ga", "2a", 0.6645, 0, 0.6748], ["Te", "2a", 0.1719, 0, 0.4286], ["Te", "2a", 0.4971, 0, 0.7254], ["Te", "2a", 0.8269, 0, 0.0819]], "relaxed_in": "r²SCAN+rVV10", "starting_structure": "a calculated one, made by putting other elements into a structure from the Materials Project or the Crystallography Open Database and relaxing it with the learned potential PET-OMat"}, "values": {"host_band_gap_eV": 0.98, "stable_charges": [0, -1, -2], "further_charges_may_be_stable": true, "transition_levels": [{"charges": "0/-1", "above_valence_band_eV": null, "below_conduction_band_eV": null}, {"charges": "-1/-2", "above_valence_band_eV": 0.3, "below_conduction_band_eV": 0.68}], "formation_energy_with_fermi_level_at_valence_band_top_eV": {"0": null, "-1": 0.85, "-2": 1.15}, "formation_energy_with_fermi_level_in_mid_gap_eV": 0.17, "growth_for_these_energies": {"favours_the_defect": "most", "chemical_potentials_from_elements_at_0_K_eV": {"Zn": -1.07}, "in_equilibrium_with": ["the phases into which the crystal would decompose, in its place", "elemental Te", "solid ZnTe from the Materials Project"]}, "opposite_growth": {"chemical_potentials_from_elements_at_0_K_eV": {"Zn": -0.72}, "in_equilibrium_with": ["the phases into which the crystal would decompose, in its place", "elemental Ag", "solid AgGaTe₂ from the Materials Project", "solid ZnGa₂Te₄ from the Materials Project"], "adds_to_formation_energy_eV": 0.35}, "unpaired_electrons": {"-1": 1, "-2": 0}, "capture_of_a_carrier": {"charge_before": -1, "captures": "electron", "zero_phonon_line_eV": 0.68, "relaxation_energy_eV": 0.07, "mean_phonon_energy_meV": null, "huang_rhys_factor": null, "classical_barrier_to_nonradiative_capture_eV": null, "emission_peak_if_radiative_eV": 0.61, "emission_width_at_300_K_eV": 0.14}}, "ground_state": {"method": "r²SCAN+rVV10", "program": "our DFT code", "energy_above_hull_meV_per_atom": 17, "magnetic_order": "none"}, "notes_on_the_results": {"notes": ["Charges from +2 to −2 were calculated, in a supercell of 48 atoms whose images lie 10.7 Å apart. There, at one mean-value k-point, away from Γ, VASP relaxed 26 defect structures with PBEsol, and then, with r²SCAN+rVV10, the best at each charge that the defect held. A relaxation stops, often at its first step in the second functional, once it is predicted to gain under 4 meV more in the first or 8 meV in the second, and that gain is counted. One that runs out of steps may have up to 50 meV left. The size correction (after Kumagai and Oba) uses a static permittivity of 10.5 to 11.2 by axis, from our DFT code's perturbation theory with r²SCAN. That functional gives this crystal a direct gap of only 0.53 eV, so the permittivity is a rough one, from a coarse k-mesh that avoids the points of high symmetry.", "Aligned by the mean electrostatic potential, HSE06's valence-band top lies 0.27 eV below r²SCAN+rVV10's, and its conduction-band bottom 0.22 eV above r²SCAN+rVV10's, whose gap is 0.49 eV with the supercell's settings. These values leave out spin–orbit coupling, which narrows the ground state's gap by 0.11 eV. Unless it is said below, a deep level stays put while those edges move, so its depth changes by that edge's shift.", "The level (0/−1) isn't given: a further hole may well be held like the one before it, but this method can't show how deeply. It isn't known whether the defect can turn positive.", "At a charge of −2, its 4 nearest Te (at first 2.60 to 2.66 Å away) move about 0.25 Å inwards. At a charge of −1, with one unpaired electron and 41% of the atoms' spin on three Te, its 4 nearest Te (at first 2.60 to 2.66 Å away) move about 0.2 Å inwards.", "These energies put the crystal 17 meV per atom above its competing phases of other formulas, which is within the functional's error, so it is taken as level with them, which narrows the chemical potentials' range or fixes them.", "At a charge of −1 the defect can capture an electron from the conduction-band bottom, which frees 0.68 eV. The atoms then move, by 1.5 amu^½ Å in mass-weighted distance, and give 0.07 eV to phonons, so the emission peaks at 0.61 eV. Of that relaxation, 0.05 eV is the correction for the cell's size, mostly for the ions' polarisation beyond it. The motion and its forces are only those within the cell. They relax too little within the cell for the phonons' energy to be told from noise, but by a classical estimate the band is 0.14 eV wide at half its height at 300 K. As it came, that energy is 21 meV, for a Huang–Rhys factor of 3.1, which is only for information. The two states' parabolas cross 1.4 eV up, which is the classical barrier to capture without light. Any error in HSE06's gap passes into these energies. With so little relaxation the barrier can't be told from noise either. In our tests in GaN, this method's emission peaks were 0.15 to 0.9 eV too low.", "These further numbers aren't settled. By r²SCAN+rVV10's own states, at +2, 0, −1 and −2, (0/−1) lies 0.62 eV inside the valence band. A carrier in a wide orbital is counted from its band edge there, and moves with it from r²SCAN to HSE06. The energy of a hole in a wide orbital depends on the cell. At its one k-point, the perfect crystal's highest filled level lies 0.44 eV below the valence-band top. At a charge of −1 the search for a trapped hole found one that is bound by 0.31 eV, but only 19% of it lies on its leading atom. The distortion that traps the hole costs 0.08 eV, so that its light would peak at 0.59 eV.", "These numbers aren't settled, and are only for information. With the Fermi level at the valence-band top, the formation energy came out at 0.82 eV or less at a charge of 0. A bound isn't a run's energy, but that of the next charge with a weakly bound carrier added.", "With the Fermi level at the valence-band top, the formation energy is 2.92 eV at a charge of +2. By these runs that charge is never stable, and in a larger cell the defect may not keep it.", "With the Fermi level less than 0.40 eV below the conduction-band bottom its energy is below zero, so it would form until it had pushed the Fermi level back."]}, "run_times": {"this_property": ["Our DFT code, r²SCAN single point, 2 runs (6 atoms): 7 s (48 k-points) and 25 s (192 k-points) on 4 vCPUs (Intel Xeon).", "Our DFT code, r²SCAN single point with band energies, 3 runs (6 atoms, 135 k-points): from 12 s (bands at 4 k-points) to 43 s (bands at 204 k-points) on 4 vCPUs (Intel Xeon 6975P-C), summing to 71 s.", "Our DFT code, HSE06 single point with band energies (6 atoms, 100 k-points, bands at 3 k-points): 87 s on 16 vCPUs (AMD EPYC).", "Our DFT code, HSE06 single point (6 atoms, 100 k-points): 37 s on 16 vCPUs (AMD EPYC 9R45).", "Our DFT code, r²SCAN DFPT permittivity and Born charges with their ground state (6 atoms, 48 k-points): 2.8 min on 4 vCPUs (AMD EPYC 9R45).", "Our DFT code, r²SCAN DFPT Γ-point phonons with their ground state (6 atoms, 48 k-points): 9.1 min on 4 vCPUs (AMD EPYC 9R45).", "pydefect, finite-size charge corrections, 26 runs: 2 to 4 s each on 4 vCPUs, summing to 63 s.", "Its runs, timed or not, include those on the perfect crystal, and any on an element, but not those behind its hull of competing phases."]}}